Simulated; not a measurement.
{"formula": "Sc2InAl", "space_group": "Pmmm", "property": "magnetic ground state among collinear orders", "method": {"name": "r²SCAN", "program": "dft", "known_error": "On metals with no moment on V to Ni or in an f shell in our tests, it told rightly whether a magnet has a net moment or is an antiferromagnet in 4 of 7, gave moments to 7 of 18 that have no magnetic order, and made weak magnets' moments several times too large. Its competing phases and elements may have used any of our builds. Put on one zero, their energies agreed within 0.13 meV per atom in nine of ten, but about one magnetic run in fifty ended in another state."}, "notes": ["The moments are spins alone, and a site's is that within a sphere whose radius is about 0.4 of its atom's shortest bond.", "r²SCAN can give a metal moments that are too large, or that the real one lacks, and can choose the wrong order."], "caution": "Some of these results are doubtful; see the notes after them.", "values": {"magnetic_order": "antiferromagnetic", "kind_of_order_is_decided_in_this_method": true, "net_moment_μB_per_formula_unit": 0.0, "site_moments_μB": {"Sc": [0.32, -0.32]}, "list_of_orders": [{"order": "the ground state's order (spins opposed in none of the Sc–Sc pairs at 3.00 Å, none at 3.15 Å, none at 3.20 Å and all at 4.26 Å)", "energy_meV_per_magnetic_atom": -6.5}, {"order": "parallel spins", "energy_meV_per_magnetic_atom": 0}, {"order": "spins opposed in none of the Sc–Sc pairs at 3.00 Å, all at 3.15 Å, none at 3.20 Å and none at 4.26 Å", "energy_meV_per_magnetic_atom": 8.0}, {"order": "spins opposed in all of the Sc–Sc pairs at 3.00 Å, none at 3.15 Å, none at 3.20 Å and all at 4.26 Å", "energy_meV_per_magnetic_atom": 9.9}]}, "structure": {"cell": {"a": 3.136, "b": 4.27, "c": 6.209}, "sites": [["Sc", "2q", 0, 0, 0.2583], ["In", "1f", 0.5, 0.5, 0], ["Al", "1h", 0.5, 0.5, 0.5]], "relaxed_in": "r²SCAN", "starting_structure": "a calculated one from the Alexandria database"}, "ground_state": {"method": "r²SCAN", "program": "dft", "energy_above_hull_meV_per_atom": 14}, "notes_on_the_results": {"notes": ["By their coarse meshes of k-points, the list's energies can be several meV off.", "Another structure of this formula, one from Alexandria in space group P4/mmm, lies 5 meV per atom below the crystal.", "Spins are parallel out to 3.21 Å, and opposed in all of the Sc–Sc pairs at 4.27 Å and in none at 4.34 Å. The spins form alternating (010) layers, 4.3 Å apart.", "This is the lowest state found from 17 collinear starts. The list's distances and energies, per Sc, are from rougher runs with fewer k-points, on the structure relaxed from parallel spins. With the two compared states relaxed and with the full k-points, this state lies 6.5 meV per Sc below parallel spins. The list leaves out further states, from +11.7 up."]}}